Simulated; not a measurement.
{"formula": "Ti5Ge3", "space_group": "P6_3/mcm", "property": "relaxed structure and ground state", "method": {"name": "rev-vdW-DF2", "program": "VASP 6.6.1", "in_general": "The crystal is relaxed with density functional theory in VASP, a plane-wave PAW code, using rev-vdW-DF2, a nonlocal van der Waals functional, with spin. DFT starts from a learned potential's guess (PET-MAD or PET-OMat) where that lies near the starting structure, and from the starting structure too where the guess goes far. A few collinear magnetic orders are tried wherever a moment survives, and the relaxation keeps the starting symmetry unless such an order lowers it. All this is at 0 K, for perfectly ordered crystals, without zero-point energy, spin–orbit coupling or a Hubbard U. VASP gives the energies, forces and stresses, and our own optimiser moves the atoms and the cell, with the stress corrected for the finite cutoff."}, "values": {"volume_Å3_per_atom": 15.93, "density_g_per_cm3": 5.96, "formation_energy_eV_per_atom": -0.712, "band_gap_eV": 0.0, "magnetic_order": "none"}, "structure": {"cell": {"a": 7.54, "c": 5.178}, "sites": [["Ti", "4d", "1/3", "2/3", 0], ["Ti", "6g", 0.2501, 0, 0.25], ["Ge", "6g", 0.6107, 0, 0.25]], "relaxed_in": "rev-vdW-DF2", "starting_structure": "a measured one from the Crystallography Open Database", "before_relaxation": {"space_group": "P6_3/mcm", "cell": {"a": 7.537, "c": 5.223}, "sites": [["Ti", "4d", "1/3", "2/3", 0], ["Ti", "6g", 0.23, 0, 0.25], ["Ge", "6g", 0.6, 0, 0.25]]}}, "measured": ["Measured at an unlisted temperature: a = 7.537 Å and c = 5.223 Å (Journal of Metals 3, 772, 1951; COD 1539020). The relaxed volume is 0.8% smaller. In the measured cell, the relaxed fractional coordinates put every atom within 0.16 Å of its measured place."], "notes_on_the_results": {"notes": ["Relaxed Ti₅Ge₃: space group P6_3/mcm, 16 atoms in the primitive cell, 15.93 Å³ per atom, 5.96 g/cm³", "Neighbours: Ti1 has 8 Ti (2 at 2.59 and 6 at 3.16 Å) and 6 Ge at 2.67 Å. Ti2 has 5 Ge (2 at 2.58, 1 at 2.72 and 2 at 2.79 Å) and 10 Ti (4 at 3.16, 4 at 3.20 and 2 at 3.27 Å). Ge has 9 Ti at 2.58 to 2.79 Å and 2 Ge at 3.08 Å.", "Formation energy: −0.712 eV per atom, from ω-Ti (space group P6/mmm; rev-vdW-DF2 puts this form 11 meV per atom lower than hcp Ti) and Ge (space group Fd-3m).", "Magnetism: no moments. No lower state came from starting with parallel spins.", "Band gap (rev-vdW-DF2): none, so it is a metal. The density of states at the Fermi level, averaged over about 0.1 eV, is 0.62 per eV per atom."]}, "run_times": {"this_calculation": ["VASP, rev-vdW-DF2 single point, 4 runs (16 atoms): from 79 s (36 k-points, spin-polarised, light settings) to 3.7 min (216 k-points) on 32 vCPUs (AMD EPYC), summing to 8.2 min.", "The learned potential PET-OMat, finite-difference Hessian to precondition DFT's relaxation, 2 runs (16 atoms): 11 s each on 4 vCPUs (AMD EPYC).", "VASP, rev-vdW-DF2 relaxation, 2 runs (16 atoms): 5.0 min (96 k-points, 4 steps) and 7.8 min (216 k-points, 3 steps) on 32 vCPUs (AMD EPYC).", "VASP, rev-vdW-DF2 single point with band energies (16 atoms, 216 k-points, bands at 68 k-points): 6.1 min on 32 vCPUs (AMD EPYC).", "Together these used 14 vCPU-hours."]}}